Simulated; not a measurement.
{"title": "A matched pair for the selective deposition of Co: Co(CO)₃(NO), with aniline as the inhibitor, on Ru(0001) and on SiO₂", "precursor": "Co(CO)₃(NO) [tricarbonyl(nitrosyl)cobalt]", "inhibitor": "aniline", "co-reactant": "H₂ [hydrogen]", "series": ["Selective deposition: Co(CO)₃(NO) [tricarbonyl(nitrosyl)cobalt], after aniline, on two surfaces. The first is each member in turn, and the second is amorphous SiO₂ with 4.1 OH per nm²", "Selective deposition: each precursor, after aniline, on two surfaces. The first is bare Ru(0001), and the second is amorphous SiO₂ with 4.1 OH per nm²"], "method": "Plane-wave PAW DFT, on periodic slabs. Learned potentials quenched any glass and proposed the poses and paths, and r²SCAN+rVV10 refined the lowest, so it gives the structures, bond lengths and charges. The other functionals' energies are single points on those structures, with hybrids only where the slab has a gap. A lower pose or path may exist, and only a few sorts of first reaction were searched. On a layer those were up to three sorts at what is left of the surface, and one attack on the inhibitor.", "known_errors": "Such calculations failed our test of whether they predict a measured selectivity. A kinetic rule, which we fixed beforehand, turned their energies into a call of growth on one surface, on the other, or with no selectivity. It was right for 22 of 50 published cases (44%), where always saying “no selectivity” is right for 25. Of the 25 selective cases it got 6 and had 3 backwards, and it called 9 of the other 25 selective. Where all the functionals agreed it was right for 19 of 38. On 24 further cases it got 11, as does that same guess. This tests the slabs, the energies and that rule together, and says nothing of any one energy's accuracy. The simpler comparisons of rates that are given here weren't tested themselves, and neither they nor the methods' agreement should be read as a forecast of whether or where a film grows. Each surface is one small, ideal patch, which is taken to stay as it is. A rate is that of the most reactive site that was found, however scarce, so a face with few such sites can seem as reactive as one with many. Steps, grain boundaries, dirt, later reactions, the precursor's decomposition in the gas and the growth of nuclei are left out, so a ratio of first steps' rates isn't a film's selectivity. This method's transition states missed our check against measurements: r²SCAN+rVV10 put 18 of 19, mostly of small molecules on silicon and metals, lower against the gas than experiments do, and was off by 0.38 eV on average (76% of their mean size, or 3.7 decades in a rate at 250 °C), and rev-vdW-DF2 by 0.30 eV (59%). A second check judged r²SCAN+rVV10's mean errors by pass marks that we fixed beforehand. Its measurements are mostly of small molecules, and its desorptions mostly of weakly bound ones, near 200 K. The 55 free-energy barriers to desorption from metals were 22% off, mostly too high, which passes, but is no better than guessing one value for all (rev-vdW-DF2 was 30% off, mostly too low, and misses). Without Au and Ag r²SCAN+rVV10's error is 32%, which would miss. The 31 on bare oxides and graphite were 18% off, which passes (rev-vdW-DF2 was 29% off, and misses). The 20 prefactors of desorption were 1.5 decades off, mostly too high, which only just passes, but is no better than guessing one value for all. The 16 free-energy barriers to a first reaction on metals were 26% off, mostly too low, which misses (rev-vdW-DF2 was 26% off, mostly too low, and misses). The 14 free-energy barriers to a layer's decomposition on metals were 51% off, mostly too high, which misses, and is no better than guessing one value for all (rev-vdW-DF2 was 50% off, and misses). The worst was four times too high, in a perfect layer that left its fragments no free site, and 3 more layers gave no value. The 10 chances that a precursor reacts at a collision were 4.2 decades off, too high in 8, which misses, and is no better than guessing one value for all (rev-vdW-DF2 was 4.0 decades off, too high in 8, and misses). About half of those references are our estimates from the dose that saturates a face, whereas the calculation is for its best site. The 12 chances that H₂ or CH₄ reacts at a collision with a metal were 1.6 decades off, too high in 12, which passes (rev-vdW-DF2 was 1.0 decades off, too high in 10, and passes). The 43 full layers' densities were 27% off, which misses. On metals the outcome was right for 42 of 43 molecules that react on heating, and 18 of 27 that leave whole, which misses. Another 5 of its slowest cases hadn't ended. No rate was checked for a precursor of Mo, Ru or Hf, on a native oxide, or for any precursor on a layer. The SiO₂ slab isn't in its lowest form. The values here count from the slab as it was prepared, unless they say otherwise.", "definitions": "Energies are electronic ones, in eV, with no zero-point term. A binding energy, a top and a reaction energy count from the surface and the molecule apart, and are negative where they lie lower. A reaction's top is its highest saddle, or what stands in for one, and its products may lie higher still. Its barrier is that top above the whole molecule's bound state, as it's given. No barrier was searched between that state and the gas or a path's start, so the desorption barrier is taken as the binding's size. A reaction's values are those of the site where its path was followed, and its product may lie lower at another. A table of the fastest reaction's rates takes each method's own fastest at each temperature. But on a layer each reaction's way in from the gas was followed too, and gives the top where it's the harder step. A layer's loss counts from the intact layer, with any co-reactant apart. It's that of one of the better-held molecules, so a weaker one may go sooner, and the last ones later. A method that has no value for it is given r²SCAN+rVV10's in the fates. Those and the uptakes are a freshly dosed layer's, before any co-reactant. A star marks what is bound to the surface, and ·H a molecule or ligand that has taken up a hydrogen.", "rates": {"about": "Rates are by transition-state theory, from each named method's energies on r²SCAN+rVV10's structures, with a value for each temperature. The spread is the range of the methods' logarithms. rev-vdW-DF2 and optB88-vdW are close kin, so their agreement shows little. Gases are ideal, with their translation, rigid rotation, symmetry number and spin. Calculated vibrations are r²SCAN+rVV10's harmonic ones, of the whole molecule and of the surface's light atoms that it engages. A small imaginary one counts as real, and any under 50 cm⁻¹ is raised to that. Vibrations from the clean face are r²SCAN+rVV10's harmonic ones for the same sort of state without the inhibitor, so they leave out any entropy that crowding takes. Estimated vibrations come from a rule of ours, which turns a gas's rigid motions into soft vibrations and is fitted to calculated ones, so their prefactors are only typical ones. On 919 calculated states, most of them outside that fit, it misses the free energy's thermal part by 12% on average (about 13-fold in a rate at 280 °C), and by far more with bulky ligands, so it's shifted to match a like calculated state where there is one. Every site is taken to cover 0.2 nm², to match the calculated one, to ignore its neighbours and to trap each molecule that strikes it while it's empty. Desorption follows from that by detailed balance. “At once” marks a constant over kT/h, about 10¹³ s⁻¹, where this theory fails and no spread is given. A reaction's rate is how fast an unreacted site is converted for good, if that were its only reaction. A product can fall back until its by-product leaves, or until a further step uses it up, which is assumed to take a second. Only the time that a site spends unreacted is counted, so a rate can exceed that step's. A reaction with no barrier, whose product lies below the bound molecule, is taken straight from the gas, with no wait as that molecule, so its rate is an upper limit. A layer's group that leaves as a molecule counts as lost only once it's in the gas. An H atom that splits off an arriving molecule on a metal is assumed not to return. The rate includes the wait for a molecule, so it can't exceed the collisions, and methods that all reach that limit may still differ on the barrier. Tunnelling, other conformers and a weakly bound molecule's free gliding are left out, so the spread isn't the whole error. These are single steps on an ideal face, and not rates of growth.", "celsius": [150, 250, 350], "pressures_Pa": {"precursor": 10, "inhibitor": 100, "co-reactant": 100}}, "surfaces": {"Ru(0001)": {"is": "bare Ru(0001)", "work_function_eV": {"r²SCAN+rVV10": 5.15}}, "SiO₂": {"is": "amorphous SiO₂ with 4.1 OH per nm²", "note": "This is one patch of 1.5 nm² of one glass, whose sites differ from each other and from other patches'. It has strained small rings, and hollows about 5 Å deep.", "slab's_band_edges_from_the_vacuum_eV": {"r²SCAN+rVV10": {"highest_filled": -8.15, "lowest_empty": -1.93}, "HSE06-D3(BJ)": {"highest_filled": -9.09, "lowest_empty": -1.75}}}}, "precursor_on_the_clean_surfaces": {"Ru(0001)": {"cell": "1.01 nm², 64 atoms before the gas, 3×3 k-points and 540 eV", "whole_molecule": {"held_by": "5 bonds between its C and the face's Ru, 2 bonds between its N and the face's Ru, 3 bonds between its Co and the face's Ru and 3 bonds between its O and the face's Ru", "shortest_distances_Å": {"its C to the face's Ru": 2.04, "its N to the face's Ru": 2.03, "its Co to the face's Ru": 2.47}, "its_most_stretched_bond": "Co–N, by 20%", "bader_charge_of_the_bound_molecule_e": -1.6, "binding_energy_eV": {"r²SCAN+rVV10": -4.16, "rev-vdW-DF2": -3.54, "optB88-vdW": -3.35, "spread": "0.81 eV (19%)"}, "vibrations": "calculated", "desorption": {"log10_prefactor_per_second_at_250_C": 20.1, "log10_rate_constant_per_second": {"r²SCAN+rVV10": [-29.6, -20.0, -13.6], "rev-vdW-DF2": [-22.2, -14.1, -8.6], "optB88-vdW": [-19.9, -12.2, -7.1], "spread": [9.7, 7.8, 6.5]}}}, "fastest_reaction_by_r²SCAN+rVV10_at_250_C": {"equation": "Co(CO)₃(NO) → Co(CO)₂(NO)* + CO*", "doubts": ["Some of these results are doubtful; see the notes after them."], "sort": "scission of its Co–CO bond", "lengths_at_its_top_Å": {"Co–C, parting": 1.96}, "bader_charge_of_the_gas's_atoms_at_its_end_e": -1.29, "barrier_eV": {"r²SCAN+rVV10": 0.27, "rev-vdW-DF2": 0.17, "optB88-vdW": 0.08, "spread": "0.19 eV (70%)"}, "top_eV": {"r²SCAN+rVV10": -3.88, "rev-vdW-DF2": -3.36, "optB88-vdW": -3.27, "spread": "0.61 eV (16%)"}, "reaction_energy_eV": {"r²SCAN+rVV10": -4.21, "rev-vdW-DF2": -3.64, "optB88-vdW": -3.55, "spread": "0.66 eV (16%)"}, "vibrations": "calculated", "log10_prefactor_per_second_at_250_C": 13.5, "notes_on_the_results": {"doubts": ["By r²SCAN+rVV10 at 250 °C its product mostly falls back, so its rate rests on the assumed further step, and would be higher if that is quicker, as when its parts move apart on the metal or one of them desorbs.", "Its saddle is very loose, or another motion's.", "Its reaction energy is that of a lower form of the product, to which no way was calculated."]}}, "log10_rate_of_the_fastest_reaction_per_site_per_second": {"r²SCAN+rVV10": [1.6, 1.5, 1.5], "rev-vdW-DF2": [2.2, 2.0, 1.9], "optB88-vdW": [3.3, 3.0, 2.7], "spread": [1.7, 1.5, 1.2]}, "other_reactions": [{"equation": "Co(CO)₃(NO) → Co(CO)₃* + NO*", "doubts": ["Some of these results are doubtful; see the notes after them."], "r²SCAN+rVV10": {"reaction_energy_eV": -4.3}, "notes_on_the_results": {"doubts": ["At 250 °C its product mostly falls back.", "Its saddle is very loose, or another motion's."]}}]}, "SiO₂": {"cell": "1.45 nm², 101 atoms before the gas, 1×1 k-points and 540 eV", "whole_molecule": {"held_by": "1 hydrogen bond between its O and the face's H", "shortest_distances_Å": {"its O to the face's H": 1.9}, "bader_charge_of_the_bound_molecule_e": 0.01, "binding_energy_eV": {"r²SCAN+rVV10": -0.7, "rev-vdW-DF2": -0.58, "optB88-vdW": -0.87, "HSE06-D3(BJ)": -0.76, "ωB97M-V": -0.69, "spread": "0.29 eV (41%)"}, "vibrations": "calculated", "desorption": {"log10_prefactor_per_second_at_250_C": 17.6, "log10_rate_constant_per_second": {"r²SCAN+rVV10": [10.5, 11.9, 12.8], "rev-vdW-DF2": [12.0, "at once", "at once"], "optB88-vdW": [8.6, 10.3, 11.5], "HSE06-D3(BJ)": [9.9, 11.4, 12.4], "ωB97M-V": [10.6, 12.0, 12.9], "spread": [3.4, null, null]}}}, "fastest_reaction_by_r²SCAN+rVV10_at_250_C": {"equation": "Co(CO)₃(NO) → Co(CO)₂(NO)* + CO", "sort": "loss of its CO to the gas", "lengths_at_its_top_Å": {"Co–C, parting": 2.87, "Co–O, forming": 2.42}, "barrier_eV": {"r²SCAN+rVV10": 1.59, "rev-vdW-DF2": 1.5, "optB88-vdW": 1.44, "HSE06-D3(BJ)": 1.38, "ωB97M-V": 1.09, "spread": "0.50 eV (31%)"}, "top_eV": {"r²SCAN+rVV10": 0.89, "rev-vdW-DF2": 0.92, "optB88-vdW": 0.57, "HSE06-D3(BJ)": 0.62, "ωB97M-V": 0.4, "spread": "0.52 eV (58%)"}, "reaction_energy_with_the_by_product_in_the_gas_eV": {"r²SCAN+rVV10": 0.9, "rev-vdW-DF2": 0.9, "optB88-vdW": 0.66, "HSE06-D3(BJ)": 0.65, "ωB97M-V": 0.47, "spread": "0.43 eV (48%)"}, "desorption_barrier_of_the_by_product_eV": {"r²SCAN+rVV10": 0.12, "rev-vdW-DF2": 0.09, "optB88-vdW": 0.14, "HSE06-D3(BJ)": 0.12, "ωB97M-V": 0.12, "spread": "0.05 eV (42%)"}, "vibrations": "calculated", "log10_prefactor_per_second_at_250_C": 14.4}, "log10_rate_of_the_fastest_reaction_per_site_per_second": {"r²SCAN+rVV10": [-10.4, -8.3, -6.8], "rev-vdW-DF2": [-10.8, -8.6, -7.1], "optB88-vdW": [-6.6, -5.2, -4.3], "HSE06-D3(BJ)": [-7.2, -5.7, -4.7], "ωB97M-V": [-4.7, -3.6, -2.9], "spread": [6.1, 5.0, 4.2]}}}, "inhibitor_on_the_clean_surfaces": {"Ru(0001)": {"cell": "1.01 nm², 64 atoms before the gas, 3×3 k-points and 510 eV", "whole_molecule": {"held_by": "3 bonds between its C and the face's Ru and 1 bond between its N and the face's Ru", "shortest_distances_Å": {"its C to the face's Ru": 2.15, "its N to the face's Ru": 2.21}, "its_most_stretched_bond": "C–C, by 4%", "bader_charge_of_the_bound_molecule_e": -0.29, "binding_energy_eV": {"r²SCAN+rVV10": -3.48, "rev-vdW-DF2": -3.03, "optB88-vdW": -2.75, "spread": "0.73 eV (21%)"}, "vibrations": "calculated", "desorption": {"log10_prefactor_per_second_at_250_C": 19.0, "log10_rate_constant_per_second": {"r²SCAN+rVV10": [-22.2, -14.3, -8.9], "rev-vdW-DF2": [-16.8, -10.0, -5.3], "optB88-vdW": [-13.5, -7.2, -3.0], "spread": [8.7, 7.1, 5.9]}}}, "fastest_reaction_by_r²SCAN+rVV10_at_250_C": {"equation": "aniline → NHPh* + H*, by N–H scission", "doubts": ["Some of these results are doubtful; see the notes after them."], "sort": "scission of its N–H bond", "lengths_at_its_top_Å": {"N–H, parting": 1.45}, "bader_charge_of_the_gas's_atoms_at_its_end_e": -1.01, "barrier_eV": {"r²SCAN+rVV10": 0.95, "rev-vdW-DF2": 0.91, "optB88-vdW": 0.94, "spread": "0.04 eV (4%)"}, "reaction_energy_eV": {"r²SCAN+rVV10": -3.47, "rev-vdW-DF2": -3.03, "optB88-vdW": -2.73, "spread": "0.74 eV (21%)"}, "vibrations": "calculated and estimated", "log10_prefactor_per_second_at_250_C": 13.3, "notes_on_the_results": {"doubts": ["By r²SCAN+rVV10 at 250 °C its H could return within a second, so its rate holds only if that H is carried off.", "Its reaction energy is that of a lower form of the product, to which no way was calculated."]}}, "log10_rate_of_the_fastest_reaction_per_site_per_second": {"r²SCAN+rVV10": [4.1, 5.3, 5.3], "rev-vdW-DF2": [4.6, 5.3, 5.3], "optB88-vdW": [4.2, 5.3, 5.3], "spread": [0.5, 0.0, 0.0]}, "other_reactions": [{"equation": "aniline → C₆H₆N* + H*, by C–H scission", "r²SCAN+rVV10": {"reaction_energy_eV": -3.14}}]}, "SiO₂": {"cell": "1.45 nm², 101 atoms before the gas, 1×1 k-points and 540 eV", "whole_molecule": {"held_by": "1 hydrogen bond between its N and the face's H", "shortest_distances_Å": {"its N to the face's H": 1.73}, "bader_charge_of_the_bound_molecule_e": 0.11, "binding_energy_eV": {"r²SCAN+rVV10": -1.13, "rev-vdW-DF2": -1.03, "optB88-vdW": -1.3, "HSE06-D3(BJ)": -1.16, "ωB97M-V": -1.17, "spread": "0.27 eV (24%)"}, "vibrations": "calculated", "desorption": {"log10_prefactor_per_second_at_250_C": 17.4, "log10_rate_constant_per_second": {"r²SCAN+rVV10": [5.1, 7.5, 9.0], "rev-vdW-DF2": [6.3, 8.5, 9.9], "optB88-vdW": [3.1, 5.8, 7.7], "HSE06-D3(BJ)": [4.7, 7.2, 8.8], "ωB97M-V": [4.7, 7.1, 8.7], "spread": [3.2, 2.7, 2.2]}}}, "fastest_reaction_by_r²SCAN+rVV10_at_250_C": {"equation": "OH* + aniline → NHPh* + H₂O", "doubts": ["Some of these results are doubtful; see the notes after them."], "sort": "condensation of its N–H with the face's O–H group", "lengths_at_its_top_Å": {"N–H, parting": 1.34, "O–H, parting": 1.34, "Si–N, forming": 1.85, "H–O, forming": 1.18}, "barrier_eV": {"r²SCAN+rVV10": 1.66, "rev-vdW-DF2": 1.54, "optB88-vdW": 1.68, "HSE06-D3(BJ)": 1.67, "ωB97M-V": 1.8, "spread": "0.26 eV (16%)"}, "desorption_barrier_of_the_by_product_eV": {"r²SCAN+rVV10": 0.5, "rev-vdW-DF2": 0.38, "optB88-vdW": 0.46, "HSE06-D3(BJ)": 0.39, "ωB97M-V": 0.47, "spread": "0.12 eV (24%)"}, "vibrations": "calculated", "log10_prefactor_per_second_at_250_C": 11.8, "notes_on_the_results": {"doubts": ["An approximate top stands in for its transition state, so its rate is rough.", "Its top is a saddle that a separate search of ours found, and wasn't converged again here."]}}, "log10_rate_of_the_fastest_reaction_per_site_per_second": {"r²SCAN+rVV10": [-6.4, -4.9, -4.1], "rev-vdW-DF2": [-5.8, -4.7, -4.0], "optB88-vdW": [-6.5, -3.6, -3.0], "HSE06-D3(BJ)": [-6.5, -4.7, -4.0], "ωB97M-V": [-8.1, -5.9, -5.0], "spread": [2.3, 2.3, 2.0]}, "other_reactions": [{"equation": "aniline → NHPh* + H*, by N–H scission, opening one of the face's Si–O bonds", "r²SCAN+rVV10": {"reaction_energy_eV": -0.46}, "notes_on_the_results": {"doubts": ["At 250 °C its product mostly falls back."]}}]}}, "inhibitor_layers": {"Ru(0001)": {"form": "a layer of C₆H₆N from aniline, held by N–Ru and C–Ru bonds (aniline → C₆H₆N* + ½ H₂)", "molecules_in_the_cell": 3, "molecules_per_nm2": 1.9, "height_Å": 2.6, "bonds_to_the_face": {"N–Ru": {"for_each_molecule": 1.0, "mean_Å": 2.14}, "C–Ru": {"for_each_molecule": 4.7, "mean_Å": 2.28}}, "share_of_the_face_hidden_from_above": 0.74, "widest_opening_from_above_Å": 3.6, "widest_opening_with_one_missing_Å": 6.8, "energy_of_adding_the_first_eV": {"r²SCAN+rVV10": -2.85, "rev-vdW-DF2": -2.47, "optB88-vdW": -2.26, "spread": "0.59 eV (21%)"}, "loss_by_H₂": {"equation": "C₆H₆N* + H₂ → aniline + H*", "doubts": ["Some of these results are doubtful; see the notes after them."], "top_eV": {"rev-vdW-DF2": -0.07, "optB88-vdW": 0.04}, "note": "In r²SCAN+rVV10 its top is crossed far faster than this, and the rate is set by the escape of what leaves.", "reaction_energy_with_the_by_product_adsorbed_eV": {"rev-vdW-DF2": -0.86, "optB88-vdW": -0.77}, "reaction_energy_with_the_by_product_in_the_gas_eV": {"r²SCAN+rVV10": 1.84, "rev-vdW-DF2": 1.58, "optB88-vdW": 1.45, "spread": "0.39 eV (21%)"}, "vibrations": "calculated", "log10_rate_per_molecule_per_second": {"r²SCAN+rVV10": [-14.5, -9.3, -6.3], "rev-vdW-DF2": [-10.7, -6.8, -4.2], "optB88-vdW": [-9.2, -5.6, -3.2], "spread": [5.3, 3.7, 3.1]}, "notes_on_the_results": {"doubts": ["The layer is crowded, in that its weakest molecule gains 0.5 eV less than a lone one in r²SCAN+rVV10. Any one molecule's loss can relieve that, so a fast loss may only thin the layer."]}}}, "SiO₂": {"form": "a layer of C₆H₆N from aniline, held by N–Si bonds, in place of some of the face's OH (aniline + OH* → C₆H₆N* + H₂O)", "molecules_in_the_cell": 5, "molecules_per_nm2": 3.4, "height_Å": 3.9, "bonds_to_the_face": {"N–Si": {"mean_Å": 1.7}}, "hydrogen_bonds": {"the face's O–H to its N": {"for_each_molecule": 0.2, "mean_Å": 1.78}, "its N–H to the face's O": {"for_each_molecule": 0.2, "mean_Å": 2.17}}, "share_of_the_face_hidden_from_above": 0.81, "widest_opening_from_above_Å": 3.2, "widest_opening_with_one_missing_Å": 4.3, "energy_of_adding_the_first_eV": {"r²SCAN+rVV10": 0.11, "rev-vdW-DF2": 0.12, "optB88-vdW": -0.07, "HSE06-D3(BJ)": -0.05, "ωB97M-V": 0.0, "spread": "0.19 eV (173%)"}, "notes_on_the_results": {"doubts": ["By r²SCAN+rVV10 this form wouldn't be taken up in 100 s at 100 Pa and then stay for a second, between 100 and 300 °C, so the layer may not form.", "At 200 °C, with the inhibitor at 100 Pa and what it gives off at 0.1 Pa, this layer's free energy is about 0.4 eV a cell above that of a layer of 1 molecule, by r²SCAN+rVV10 and a lone molecule's thermal terms. So it would fill only with more of the inhibitor, or less of that gas."]}}}, "precursor_on_a_full_layer": {"Ru(0001)": {"cell": "1.57 nm², with 139 atoms in the slab and its layer, 2×2 k-points and a cutoff of 540 eV", "not_searched": ["No further reaction was searched, since in the learned potential the precursor reacts freely with the face itself."], "whole_molecule": {"held_by": "bonding of its C to the face's Ru, bonding of its N to the face's Ru, bonding of its Co to the face's Ru, bonding of its O to the face's Ru, hydrogen bonding of its O to an inhibitor's H and hydrogen bonding of its N to an inhibitor's H", "shortest_distances_Å": {"its N to the face's Ru": 1.98, "its C to the face's Ru": 2.0}, "height_of_its_Co_above_the_undisturbed_layer's_highest_heavy_atom_Å": -0.1, "bader_charge_of_the_bound_molecule_e": -1.64, "binding_energy_eV": {"r²SCAN+rVV10": -4.29, "rev-vdW-DF2": -3.84, "optB88-vdW": -3.76, "spread": "0.53 eV (12%)"}, "vibrations": "estimated", "desorption": {"log10_prefactor_per_second_at_250_C": 19.6, "log10_rate_constant_per_second": {"r²SCAN+rVV10": [-31.9, -22.0, -15.3], "rev-vdW-DF2": [-26.5, -17.6, -11.7], "optB88-vdW": [-25.5, -16.9, -11.0], "spread": [6.4, 5.1, 4.3]}}}, "fastest_reaction_by_r²SCAN+rVV10_at_250_C": {"equation": "Co(CO)₃(NO) → Co(CO)₂(NO)* + CO*", "doubts": ["Some of these results are doubtful; see the notes after them."], "sort": "scission of its Co–CO bond", "lengths_at_its_top_Å": {"Co–C, parting": 2.57}, "barrier_eV": {"r²SCAN+rVV10": 0.2, "rev-vdW-DF2": 0.21, "optB88-vdW": 0.22, "spread": "0.02 eV (10%)"}, "top_eV": {"r²SCAN+rVV10": -4.09, "rev-vdW-DF2": -3.63, "optB88-vdW": -3.54, "spread": "0.55 eV (13%)"}, "reaction_energy_eV": {"r²SCAN+rVV10": -4.3, "rev-vdW-DF2": -3.86, "optB88-vdW": -3.73, "spread": "0.57 eV (13%)"}, "vibrations": "from the clean face and estimated", "log10_prefactor_per_second_at_250_C": 13.1, "notes_on_the_results": {"doubts": ["By r²SCAN+rVV10 at 250 °C its product mostly falls back, so its rate rests on the assumed further step, and would be higher if that is quicker.", "Its saddle wasn't followed down to the reactants and the products."]}}, "log10_rate_of_the_fastest_reaction_per_site_per_second": {"r²SCAN+rVV10": [0.4, 0.4, 0.5], "rev-vdW-DF2": [0.5, 0.5, 0.6], "optB88-vdW": [0.0, 0.1, 0.2], "spread": [0.5, 0.4, 0.4]}}, "SiO₂": "It wasn't calculated, since this layer isn't shown to stay at any of these temperatures, by any of the methods."}, "precursor_on_a_layer_with_one_molecule_missing": {"Ru(0001)": {"cell": "1.57 nm², with 126 atoms in the slab and its layer, 2×2 k-points and a cutoff of 540 eV", "not_searched": ["No further reaction was searched, since in the learned potential the precursor reacts freely with the face itself."], "whole_molecule": {"held_by": "bonding of its C to the face's Ru, bonding of its N to the face's Ru, bonding of its Co to the face's Ru and bonding of its O to the face's Ru", "shortest_distances_Å": {"its N to the face's Ru": 2.0, "its C to the face's Ru": 1.95}, "height_of_its_Co_above_the_undisturbed_layer's_highest_heavy_atom_Å": -0.1, "bader_charge_of_the_bound_molecule_e": -1.46, "binding_energy_eV": {"r²SCAN+rVV10": -4.34, "rev-vdW-DF2": -3.82, "optB88-vdW": -3.78, "spread": "0.56 eV (13%)"}, "vibrations": "estimated", "desorption": {"log10_prefactor_per_second_at_250_C": 19.6, "log10_rate_constant_per_second": {"r²SCAN+rVV10": [-32.5, -22.5, -15.8], "rev-vdW-DF2": [-26.2, -17.4, -11.5], "optB88-vdW": [-25.7, -17.0, -11.2], "spread": [6.8, 5.5, 4.6]}}}, "fastest_reaction_by_r²SCAN+rVV10_at_250_C": {"equation": "Co(CO)₃(NO) → its products* (Co–C parted)", "doubts": ["Some of these results are doubtful; see the notes after them."], "sort": "the reaction of a pose as DFT relaxed it", "reaction_energy_eV": {"r²SCAN+rVV10": -4.39, "rev-vdW-DF2": -3.86, "optB88-vdW": -3.77, "spread": "0.62 eV (14%)"}, "vibrations": "estimated", "notes_on_the_results": {"doubts": ["No barrier was found on the path to its product, so its rate is an upper limit.", "That nothing hinders its way from the gas is the learned potential's finding alone."]}}, "log10_rate_of_the_fastest_reaction_per_site_per_second": {"r²SCAN+rVV10": [4.3, 4.2, 4.2], "rev-vdW-DF2": [4.3, 4.2, 4.2], "optB88-vdW": [4.3, 4.2, 4.2], "spread": [0.0, 0.0, 0.0]}}, "SiO₂": "It wasn't calculated, since this layer isn't shown to stay at any of these temperatures, by any of the methods."}, "comparison": {"about": "These are calculated steps on ideal slabs, and no forecast of whether or where a film grows, even where the methods agree. A rule that we built on such steps called 22 of 50 published cases of selective deposition rightly (44%), where always saying “no selectivity” gets 25. What follows comes from the same states as the rates above. The precursor's uptake is how often an empty site gains it for at least a second. Where the bound molecule stays that long, every collision is assumed to count, less any that a calculated saddle before that state turns back. Otherwise it's the collisions times the chance of its likeliest reaction that leaves its central atom there. It has a range where a product can fall back or carry that atom off, or where the whole molecule, if it ignored its neighbours, would fill most sites but leaves within a second, as the further step that uses that state up takes a second or no time. Where r²SCAN+rVV10 has a by-product leave within that second, its calculated exit is the further step, and gives no range. By our own criterion the inhibitor stays where a lone molecule takes the layer's form within 100 s at 100 Pa, and then can't return to the gas within a second. A form that loses an H to a metal, or an acidic one to a bare metallic nitride's N or a metal's adsorbed O (whose hop to the metal is assumed), stays instead unless it's over 0.2 eV uphill in free energy, with that H adsorbed or gone as H₂ at 0.1 Pa, and always where we lack the H's energy. The layer is then taken to be complete, unless heat removes one of its molecules, or takes one over the top of a scission on a metal (other than a β hydrogen's), within a second, which may only thin it, and the precursor then has no rate. Nor has it where a form that wouldn't last crosses such a top, or loses one of two fragments other than H, sooner than it returns to the gas. Otherwise, where no form stays the surface is taken to be clean, though a few molecules may still break there, and where only another form does, whose layer wasn't calculated, the precursor has no rate. A layer is full by our own cut-off on what a further molecule gains, and a missing molecule's site is as it was before the inhibitor came. Further bonds, cross-links and reactions of a molecule's leftover ligands are left out, and only a few sorts of loss were searched. A form that has given off a by-product is assumed not to return, though on a hydroxylated oxide it might, by taking a neighbouring OH's proton.", "the_inhibitor's_fate": {"Ru(0001)": {"note": "These leave out its decomposition, which has no calculated rate.", "r²SCAN+rVV10": ["stays unless it decomposes", "stays unless it decomposes", "stays unless it decomposes"], "rev-vdW-DF2": ["stays unless it decomposes", "stays unless it decomposes", "stays unless it decomposes"], "optB88-vdW": ["stays unless it decomposes", "stays unless it decomposes", "stays unless it decomposes"]}, "SiO₂": {"r²SCAN+rVV10": ["reacts too slowly to stay", "reacts too slowly to stay", "reacts too slowly to stay"], "rev-vdW-DF2": ["reacts too slowly to stay", "reacts too slowly to stay", "reacts too slowly to stay"], "optB88-vdW": ["reacts too slowly to stay", "reacts too slowly to stay", "reacts too slowly to stay"], "HSE06-D3(BJ)": ["reacts too slowly to stay", "reacts too slowly to stay", "reacts too slowly to stay"], "ωB97M-V": ["reacts too slowly to stay", "reacts too slowly to stay", "reacts too slowly to stay"]}}, "log10_of_the_precursor's_uptake_on_Ru(0001)_over_that_on_SiO₂": {"without the inhibitor": {"r²SCAN+rVV10": [14.7, 12.6, 11.0], "rev-vdW-DF2": [15.1, 12.9, 11.3], "optB88-vdW": [10.9, 9.5, 8.5], "spread": [4.2, 3.4, 2.8]}}, "at_250_C": {"the inhibitor": "By r²SCAN+rVV10, on Ru(0001) the inhibitor stays unless it decomposes, and on SiO₂ it reacts too slowly to stay. On Ru(0001) one more molecule would still lower the free energy, by about 0.2 eV, so a real layer may be denser, and may block better. On Ru(0001) no rate is given for the layer's loss by heat. On SiO₂ the inhibitor would react in about 10^4.9 s, so a longer dose or a slightly lower barrier would leave some of it. On SiO₂ the inhibitor's own barrier is rough, as its top is no saddle.", "without the inhibitor": "By r²SCAN+rVV10, on Ru(0001) the precursor binds by 4.2 eV and stays, and is assumed to be taken up at every collision, which is an upper limit, as any barrier on its way in is left out. On SiO₂ the precursor is taken up by reacting (Co(CO)₃(NO) → Co(CO)₂(NO)* + CO), at about 10^-8 s⁻¹. Its calculated uptake is at least tenfold faster on Ru(0001) by all 3 methods."}}, "run_times": {"about": "Measured hours of all the calculations that this pair draws on, most of which other records share. A card is a GPU.", "programs": ["dft", "dft", "PET-MAD-S 1.6.0", "dft-python", "simple-dftd3 1.7"], "r²SCAN+rVV10": {"core_hours": 2039.86}, "rev-vdW-DF2": {"core_hours": 166.66}, "optB88-vdW": {"core_hours": 181.76}, "HSE06-D3(BJ)": {"core_hours": 20.59, "card_hours": 0.09}, "ωB97M-V": {"core_hours": 117.88, "card_hours": 0.16}, "searches, and other runs": {"core_hours": 451.91, "card_hours": 0.2}}}